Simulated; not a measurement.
{"formula": "IrPdZnIn", "space_group": "F-43m", "property": "Bader charges", "method": {"name": "r²SCAN, with Bader's analysis of the density", "program": "our DFT code", "known_error": "In our tests on over 100 crystals, our DFT code's and VASP's mean charges of an element differed by 0.01 e in the median, and by about 0.3 e at most, in perchlorates, where our DFT code's match a calculation with all the electrons."}, "notes": ["A Bader charge is not an oxidation state: in a salt it's usually smaller, and in an alloy it also counts how the atoms share the space.", "Our own script averages the atoms' charges, and gives any maximum of the density on a bond between two like atoms of a non-metal or metalloid to those atoms.", "Electrons between the atoms, as in an electride, count as an atom's unless the density has a maximum there.", "The values leave out spin–orbit coupling."], "structure": {"cell": {"a": 6.278}, "sites": [["Ir", "4a", 0, 0, 0], ["Pd", "4b", 0.5, 0.5, 0.5], ["Zn", "4c", 0.25, 0.25, 0.25], ["In", "4d", 0.75, 0.75, 0.75]], "relaxed_in": "r²SCAN", "starting_structure": "a calculated one from the Alexandria database"}, "values": {"mean_charges_e": {"Ir": -0.98, "Pd": -0.4, "Zn": 0.55, "In": 0.83}, "mean_basin_volumes_Å3": {"Ir": 20.2, "Pd": 16.6, "Zn": 11.2, "In": 13.8}}, "ground_state": {"method": "r²SCAN", "program": "our DFT code", "energy_above_hull_meV_per_atom": 63, "magnetic_order": "none"}, "run_times": {"this_property": ["Our DFT code, r²SCAN single point with Bader charges (4 atoms, 15×15×15 k-mesh): 9 s on 4 vCPUs (AMD EPYC)."]}}